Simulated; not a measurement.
{"formula": "TmPt2", "space_group": "Fd-3m", "property": "relaxed structure and ground state", "method": {"name": "PBEsol", "program": "our DFT code", "in_general": "The crystal is relaxed with density functional theory in our DFT code, a plane-wave PAW code, using PBEsol, a GGA functional, with spin. DFT starts from a learned potential's guess (PET-MAD or PET-OMat) where that lies near the starting structure, and from the starting structure too where the guess goes far. A few collinear magnetic orders are tried wherever a moment survives, and the relaxation keeps the starting symmetry unless such an order lowers it. All this is at 0 K, for perfectly ordered crystals, without zero-point energy, spin–orbit coupling, a Hubbard U or long-range dispersion forces.", "caveats": ["Holding 4f in the core can leave false steps in formation energy against La and Lu, which keep it in the valence. We haven't measured them in PBEsol. A frozen 4f shell overstates the lanthanides' contraction. In our r²SCAN tests against measured cells, insulators' volumes were typically 2% too large with Pr or Nd and 1 to 2% too small with Dy to Tm, against 0.5% too large with Y, La or Lu.", "Our PAW files hold the 4f electrons of Tm in the core, as those of a trivalent ion, so its 4f moments and levels are left out unless a method treats that shell by name."]}, "notes": ["Tm is calculated as trivalent, with its 4f electrons held in the core, so their moment and levels are left out. Its PAW file is pslibrary's, regenerated by Quantum ESPRESSO 7.5's atomic code with an added f projector that was set by agreement with VASP.", "Holding 4f in the core can leave false steps in formation energy against La and Lu, which keep it in the valence. We haven't measured them in PBEsol. A frozen 4f shell overstates the lanthanides' contraction. In our r²SCAN tests against measured cells, insulators' volumes were typically 2% too large with Pr or Nd and 1 to 2% too small with Dy to Tm, against 0.5% too large with Y, La or Lu."], "values": {"volume_Å3_per_atom": 17.87, "density_g_per_cm3": 17.32, "formation_energy_eV_per_atom": -1.122, "band_gap_eV": 0.0, "magnetic_order_without_4f_moments": "none"}, "structure": {"origin_choice": 2, "cell": {"a": 7.542}, "sites": [["Tm", "8a", 0.125, 0.125, 0.125], ["Pt", "16d", 0.5, 0.5, 0.5]], "relaxed_in": "PBEsol", "starting_structure": "a measured one from the Crystallography Open Database", "before_relaxation": {"space_group": "Fd-3m", "origin_choice": 2, "cell": {"a": 7.556}, "sites": [["Tm", "8a", 0.125, 0.125, 0.125], ["Pt", "16d", 0.5, 0.5, 0.5]]}}, "measured": ["Measured at an unlisted temperature: a = 7.556 Å (Moriarty et al., Acta Crystallographica 21, 840, 1966; COD 2310232). The relaxed volume is 0.6% smaller."], "notes_on_the_results": {"notes": ["Relaxed TmPt₂: space group Fd-3m, 6 atoms in the primitive cell, 17.87 Å³ per atom, 17.32 g/cm³", "Neighbours: Tm has 12 Pt at 3.13 Å and 4 Tm at 3.27 Å. Pt has 6 Pt at 2.67 Å and 6 Tm at 3.13 Å [icosahedron].", "Formation energy: −1.122 eV per atom, from hcp Tm (space group P6_3/mmc) and fcc Pt (space group Fm-3m).", "Magnetism: no moments. No lower state came from starting with parallel spins. Tm's 4f moment is left out, since its 4f electrons are held in the core.", "Band gap (PBEsol): none, so it is a metal. The density of states at the Fermi level, averaged over about 0.1 eV, is 0.62 per eV per atom."]}, "run_times": {"this_calculation": ["Our DFT code, PBEsol single point, 5 runs (6 atoms): from 2 s (7×7×7 k-mesh, light settings) to 9 s (7×7×7 k-mesh, spin-polarised, light settings) on 4 vCPUs (Intel Xeon), summing to 27 s.", "Our DFT code, PBEsol relaxation (6 atoms, 7×7×7 k-mesh, 7 steps): 25 s on 4 vCPUs (Intel Xeon).", "Our DFT code, PBEsol single point with band energies (6 atoms, 432 k-points, bands at 83 k-points): 11 s on 4 vCPUs (Intel Xeon).", "Together these used 4.2 vCPU-minutes."]}}